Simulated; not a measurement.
{"step": "CH3CH2I* → C2H5* + I*", "covered_by": "(EtCp)*, 3 in the cell, or 1.9 a nm²", "abbreviations": {"EtCp": "ethylcyclopentadienyl, C7H9"}, "face": "Ir(111)", "about": "Part of a network of reactions for the thermal atomic layer deposition of Ir on itself. The slab was cut from the crystal at rev-vdW-DF2's lattice (a = 3.859 Å), and is 11.1 Å thick, with its lowest 67% of atoms held. In rev-vdW-DF2's tests of this slab with Cl, CO and an adatom, a finer k-mesh than the energies' moved an energy of adsorption by up to 0.02 eV (1.0%), a wider cell (where the site was the same) by 0.05 eV (2.3%), and more held layers by 0.06 eV (2.9%), where the percentages are of those energies' mean size.", "method": "Plane-wave PAW DFT in our DFT code. rev-vdW-DF2 made the structures and vibrations, from starts that learned potentials proposed, and r²SCAN+rVV10, optB88-vdW and RPBE are single points on those structures. optB88-vdW is close kin to rev-vdW-DF2, so their agreement shows little. RPBE has no dispersion, so it binds large fragments too weakly, to the slab and to each other. A star marks what is adsorbed. Energies are electronic, with no zero-point energy unless they say so. PET-MAD ran with D3 dispersion. The slab is Ir150, with its lowest 100 atoms held, in a cell of 1.61 nm² by 30 Å, with a dipole correction. Its k-mesh is 2×2 shifted for structures and 3×3 shifted for energies, which are extrapolated from a Gaussian smearing of 0.2 eV. Each energy had a search for lower electronic states. rev-vdW-DF2's also tested for a magnet, and the other methods have spin only where it found one. In a bond or a structure the slab's atoms are marked (s) and the layer's (l), and z is from the slab's highest atom under the layer alone. Atoms count as bonded within 1.22 times the sum of their covalent radii plus 0.1 Å, and hollows of different stacking aren't told apart. Wavenumbers are with the slab held still, so by the reduced mass the stretch of a bond to one of its atoms is too low, by up to about half where that atom is much the lighter. The layer is held still too, so the stretch of a heavy atom's bond to one of its light atoms can be several times too low. The layer's copies are spectators, and whatever the equation names is added to them. Every structure has that same count, which stay whole on the slab but are arranged anew, and its energy is taken against the layer alone, as its own search arranged it, which needn't be the lowest way. What is added can squeeze the spectators into the rest of a small cell, which can cost more than on a wide face at this coverage. Only a metal atom that is added, bare or in a complex, may bond to spectators, and not if one of its ligands is their like. Any other bond to one counts as another species, and so as another step. Whether such a layer would form, or last at a process's temperature, isn't tested here. Each reactant and product is at its lowest found, in a cell of its own with the whole layer.", "the_layer_alone_in_rev-vdW-DF2": {"copies_by_their_bonds": {"C to 1 Ir (×5)": 3}}, "search": "The learned potential PET-MAD began 18 scans and 40 guesses with the bonds half made, tried tops in 112 further arrangements of the spectators, and refined the lowest. DFT tried 3 of its lowest paths, and a lower one may exist. Moves between sites, of the spectators too, are taken to be faster than the step.", "known_errors": ["Against 15 barriers of small molecules on Ru, Rh, Ir and NiAl, derived from measurements (three are those of functionals that match molecular beams, one of them RPBE), the mean absolute error was 0.41 eV (46% of the mean size) in rev-vdW-DF2, 0.50 (55%) in r²SCAN+rVV10, 0.35 (39%) in optB88-vdW and 0.16 (18%) in RPBE. On average rev-vdW-DF2 put the 7 from the gas 0.56 eV (77%) too low, the 5 splittings on the surface 0.29 eV (31%) too low and the 3 recombinations 0.28 eV (22%) too high. In rev-vdW-DF2, 29 differences between them of over 0.2 eV (0.87 on average) were 58% off, and 86% had the right sign. So rev-vdW-DF2 missed our pass mark (0.2 eV and 25%, with differences under 50% off and 85% right in sign). RPBE met it. Trends between faces are barely tested. No measured case had a halogen, a precursor or a large ligand, or was on Mo or a silicide.", "That check is of clean faces. Among spectators only two values were checked, water's binding among O on Ru and CO's barrier to burning among O on Rh (with 0.44 of a layer, against the measured 0.5), and the mean absolute error was 0.18 eV (20% of the mean size) in rev-vdW-DF2, 0.33 (37%) in r²SCAN+rVV10, 0.18 (21%) in optB88-vdW and 0.27 (30%) in RPBE. These are too few for a pass.", "A lower arrangement may exist. A fragment that is no step's reactant has seldom had such a start.", "Of 161 random states and tops on covered faces, a search twice as long from another seed found one lower by over 0.1 eV for 29 (18%), by 1.12 eV at most, and only a higher one for 25. It found one for 1 of the 2 that had none.", "In 14 random cases with no spin in the narrower cells, VASP's r²SCAN+rVV10 gave the saddles' heights over their two ends within 0.008 eV of this program's on average (1.0% of their mean size), and 0.04 eV at worst."], "outcome": "The top is a saddle that was converged on DFT's forces, with a negative curvature along its mode. DFT relaxations from its two sides gave the structures before and after it. Those could stop at 0.05 eV/Å, so either may be a shelf and no true minimum.", "top_above_the_reactants_eV": {"covered": {"rev-vdW-DF2": 0.35, "r²SCAN+rVV10": 0.32, "optB88-vdW": 0.44, "RPBE": 0.56, "range": "0.24 eV, 57% of their mean size (0.12 eV without RPBE)"}, "clean": {"rev-vdW-DF2": 0.21, "r²SCAN+rVV10": 0.22, "optB88-vdW": 0.23, "RPBE": 0.28}}, "top_above_the_free_molecule_eV": {"covered": {"rev-vdW-DF2": -0.58, "r²SCAN+rVV10": -0.76, "optB88-vdW": -0.59, "RPBE": 0.49, "range": "1.25 eV, 207% of their mean size (0.18 eV without RPBE)", "signs": "differ, but only by RPBE's"}, "clean": {"rev-vdW-DF2": -0.96, "r²SCAN+rVV10": -1.19, "optB88-vdW": -0.9, "RPBE": 0.13}}, "top_above_the_products_eV": {"covered": {"rev-vdW-DF2": 1.6, "r²SCAN+rVV10": 1.77, "optB88-vdW": 1.64, "RPBE": 1.4, "range": "0.37 eV, 23% of their mean size (0.17 eV without RPBE)"}, "clean": {"rev-vdW-DF2": 1.49, "r²SCAN+rVV10": 1.67, "optB88-vdW": 1.49, "RPBE": 1.35}}, "reaction_energy_eV": {"covered": {"rev-vdW-DF2": -1.25, "r²SCAN+rVV10": -1.45, "optB88-vdW": -1.2, "RPBE": -0.84, "range": "0.61 eV, 51% of their mean size (0.25 eV without RPBE)", "signs": "agree"}, "clean": {"rev-vdW-DF2": -1.28, "r²SCAN+rVV10": -1.45, "optB88-vdW": -1.26, "RPBE": -1.07}}, "rise_of_the_top_from_the_clean_face_eV": {"rev-vdW-DF2": 0.38, "r²SCAN+rVV10": 0.44, "optB88-vdW": 0.32, "RPBE": 0.36, "range": "0.12 eV, 32% of their mean size (0.12 eV without RPBE)", "signs": "agree"}, "rates": {"about": "By transition-state theory, at kT/h over the highest in free energy of the top and the two sides, with no tunnelling, diffusion or count of equivalent paths. Where two fragments meet, a constant is per site, and is to be multiplied by both coverages. The adsorbate's atoms vibrate harmonically on a rigid slab, with imaginary modes and those under 50 cm⁻¹ raised to that, which understates the entropy of what is loosely bound. They leave out the layer's own vibrations and the entropy of its arrangements.", "°C": [200, 300, 400], "forward": {"rev-vdW-DF2_zero_point_change_to_the_top_eV": -0.13, "rev-vdW-DF2_prefactor_over_the_top_at_300_°C_per_s": "3.1e+12", "log10_rate_constant_per_s": {"rev-vdW-DF2": [10.0, 10.5, 10.9], "r²SCAN+rVV10": [10.4, 10.8, 11.1], "optB88-vdW": [9.1, 9.7, 10.2], "RPBE": [7.8, 8.7, 9.3], "range": [2.6, 2.1, 1.8], "range_without_RPBE": [1.3, 1.1, 0.9]}}, "backward": {"rev-vdW-DF2_zero_point_change_to_the_top_eV": -0.11, "rev-vdW-DF2_prefactor_over_the_top_at_300_°C_per_s": "4.9e+12", "log10_rate_constant_per_s": {"rev-vdW-DF2": [-3.3, -0.4, 1.6], "r²SCAN+rVV10": [-5.0, -1.9, 0.3], "optB88-vdW": [-3.7, -0.8, 1.3], "RPBE": [-1.1, 1.3, 3.0], "range": [3.9, 3.2, 2.7], "range_without_RPBE": [1.7, 1.5, 1.3]}}, "from_the_gas": {"about": "Of an ideal gas that is trapped at every collision, and then either leaves or takes this step, on 15 sites a nm². It assumes a free way to where the path begins, which may be a ready hole in the layer, so the real chance may be orders of magnitude lower.", "collisions_per_site_and_s_at_10_Pa": [6500.0, 5900.0, 5400.0], "log10_chance_per_collision_if_the_way_in_is_free": {"rev-vdW-DF2": [0.0, 0.0, 0.0], "r²SCAN+rVV10": [0.0, 0.0, 0.0], "optB88-vdW": [0.0, 0.0, 0.0], "RPBE": [-8.5, -7.6, -6.9], "range": [8.5, 7.6, 6.9], "range_without_RPBE": [0.0, 0.0, 0.0]}}}, "in_rev-vdW-DF2": {"apart": {"CH3CH2I*": "I to 1 Ir", "C2H5*": "C to 1 Ir", "I*": "I to 3 Ir"}, "along_the_path": {"before": {"eV_against_the_top_on_the_structures_mesh": -0.2, "parting_C5–I8_Å": 2.28, "bonded": "I to 3 Ir"}, "top": {"eV_against_the_top_on_the_structures_mesh": 0.0, "parting_C5–I8_Å": 2.66, "bonded": "H to 1 Ir; I to 3 Ir"}, "after": {"eV_against_the_top_on_the_structures_mesh": -0.75, "parting_C5–I8_Å": 4.42, "bonded": "H to 1 Ir; I to 3 Ir"}}, "at_the_top": {"bonds_to_the_slab_Å": {"H4–Ir(s)": [1.97], "I8–Ir(s)": [2.71, 2.79, 2.9]}, "own_bonds_Å": {"C1–H2": 1.1, "C1–H3": 1.1, "C1–H4": 1.2, "C1–C5": 1.44, "C5–H6": 1.09, "C5–H7": 1.09}, "bader_charge_e": 0.07, "bader_charges_e": {"C1": -0.01, "H2": 0.03, "H3": 0.02, "H4": 0.03, "C5": -0.11, "H6": 0.02, "H7": 0.02, "I8": 0.07}, "work_function_eV": {"the_layer_alone": 3.85, "with_it": 3.74}, "wavenumbers_cm-1": "122i 49 62 73 104 110 194 287 296 620 732 837 941 1037 1134 1166 1280 1397 1439 1791 2967 3036 3046 3133", "to_the_nearest_spectators_Å": ["H3–H(l) 2.45", "H7–H(l) 2.49", "I8–H(l) 3.05"], "structure_Å": "C1 0.00 0.00 2.94; H2 0.99 -0.47 2.97; H3 0.06 1.09 3.08; H4 -0.22 -0.06 1.75; C5 -1.02 -0.66 3.72; H6 -1.76 -0.06 4.25; H7 -0.82 -1.65 4.14; I8 -2.87 -1.62 2.07; Ir(s) -0.28 -0.03 -0.21; Ir(s) -1.65 -2.44 -0.21; Ir(s) -3.04 -0.03 -0.21; Ir(s) -4.42 -2.43 -0.24; H(l) -0.25 3.44 2.45; H(l) 0.85 -3.32 4.93; H(l) -5.88 -1.36 2.43"}}, "notes": ["Some of the clean face's values are from a cell of another width.", "Past the top further bonds part, to give C2H4* + H* + I*, so the path doesn't end at the equation's products."], "doubts": ["The barrier to getting through the layer from the gas has no estimate here, and may be what limits this step."], "run_times": ["a search for a fragment's layers with the learned potential PET-MAD (262 atoms): 4,219 s on 16 vCPUs (AMD EPYC).", "anneals by molecular dynamics, and relaxations with a learned potential, and not DFT (198 atoms): 129 s on one shared H100.", "relaxations with a learned potential, and not DFT (198 atoms): 2 s on one shared H100.", "rev-vdW-DF2 relaxation of a slab in our DFT code, 4 runs (198 atoms): 288 to 540 s each on 16 vCPUs (AMD EPYC).", "a run of our DFT code that needed more memory, 2 runs (198 atoms): 354 to 375 s each on 16 vCPUs (AMD EPYC).", "rev-vdW-DF2 single point on a slab in our DFT code, with a search for lower electronic states, 3 runs (198 to 206 atoms): 757 to 1,034 s each on 32 vCPUs (AMD EPYC).", "a search for a fragment's poses with the learned potential PET-MAD (158 atoms): 838 s on 16 vCPUs (AMD EPYC).", "a search for a step's saddles with the learned potential PET-MAD, 2 runs (158 to 206 atoms): 3,293 to 4,369 s each on 16 vCPUs (AMD EPYC, Intel Xeon).", "a search for a fragment's poses among spectators with the learned potential PET-MAD (206 atoms): 1,049 s on 16 vCPUs (AMD EPYC).", "rev-vdW-DF2 search for a saddle and its ends in our DFT code, with the learned potential PET-MAD choosing the steps (206 atoms): 16,656 s on 16 vCPUs (Intel Xeon).", "r²SCAN+rVV10 single point on a slab in our DFT code, with a search for lower electronic states (198 atoms): 1,107 s on 16 vCPUs (AMD EPYC).", "optB88-vdW single point on a slab in our DFT code, with a search for lower electronic states (198 atoms): 340 s on 16 vCPUs (AMD EPYC).", "RPBE single point on a slab in our DFT code, with a search for lower electronic states (198 atoms): 311 s on 16 vCPUs (AMD EPYC).", "rev-vdW-DF2 single point on a slab in our DFT code, with a search for lower electronic states (198 atoms): 130 s on 16 vCPUs (AMD EPYC).", "r²SCAN+rVV10 single point on a slab in our DFT code, with a search for lower electronic states (206 atoms): 424 s on 32 vCPUs (AMD EPYC).", "optB88-vdW single point on a slab in our DFT code, with a search for lower electronic states (206 atoms): 147 s on 32 vCPUs (AMD EPYC).", "RPBE single point on a slab in our DFT code, with a search for lower electronic states (206 atoms): 150 s on 32 vCPUs (Intel Xeon).", "rev-vdW-DF2 force constants of an adsorbate by finite differences in our DFT code, 2 runs (206 atoms): 1,810 to 2,159 s each on 16 vCPUs (AMD EPYC, Intel Xeon)."]}